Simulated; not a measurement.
{"formula": "Nb6NiAs2", "space_group": "P-62m", "property": "plasma frequency and Fermi velocity", "method": {"name": "r²SCAN", "program": "The DFT code and BoltzTraP2 26.3.1", "known_error": "In our tests on 28 metals, its plasma frequencies missed the measured ones by 13% in the median and were mostly too high, most of all in the magnets Fe and FeSn, at 1.7 and 2.6 times the measured."}, "notes": ["BoltzTraP2 interpolated the bands from 294 irreducible k-points. The sums over the Fermi surface are at 300 K, without spin–orbit coupling. The plasma frequency is Drude's, unscreened. All electrons are taken to have one mean free path λ, which isn't calculated. Correlations that make electrons heavier are left out."], "values": {"plasma_frequency_eV": 2.8, "rms_fermi_velocity_1e5_m_per_s": 2.49, "resistivity_times_mean_free_path_1e-16_ohm_m2": 17.1, "lowest_plasma_frequency_eV": 2.66, "highest_plasma_frequency_eV": 3.06, "resistivity_times_mean_free_path_along_best_axis_1e-16_ohm_m2": 13.7, "resistivity_times_mean_free_path_along_worst_axis_1e-16_ohm_m2": 19.4}, "structure": {"cell": {"a": 7.01, "c": 3.511}, "sites": [["Nb", "3f", 0.4112, 0, 0], ["Nb", "3g", 0.7516, 0, 0.5], ["Ni", "1a", 0, 0, 0], ["As", "2d", "1/3", "2/3", 0.5]], "relaxed_in": "r²SCAN", "starting_structure": "a calculated one from the Alexandria database"}, "ground_state": {"method": "r²SCAN", "program": "dft", "energy_above_hull_meV_per_atom": 64, "magnetic_order": "none"}, "notes_on_the_results": {"notes": ["The plasma frequency is 2.66 eV in the ab plane and 3.06 along c, with a root mean square of 2.80. On their own k-mesh, these sums have 0.81 states per eV and atom at the Fermi level.", "The resistivity times λ is 19.4 × 10⁻¹⁶ Ω m² in the ab plane and 13.7 along c, with a harmonic mean of 17.1."]}, "run_times": {"this_property": ["r²SCAN single point with band energies, 2 runs (9 atoms, 396 k-points): 32 s (bands at 56 k-points) and 48 s (bands at 140 k-points) on 4 vCPUs (Intel Xeon).", "r²SCAN single point with band energies, 3 runs (9 atoms, 396 k-points): from 13 s (bands at 320 k-points) to 14 s (bands at 294 k-points) on 16 vCPUs, summing to 41 s.", "BoltzTraP2, band interpolation and Boltzmann transport, 3 runs (9 atoms): from 3 s (7 bands, 56 irreducible k-points) to 4 s (8 bands, 294 irreducible k-points) on 4 vCPUs (AMD EPYC), summing to 10 s.", "Together these used 17 vCPU-minutes."]}}